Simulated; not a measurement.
{"formula": "Sr3Fe2TiO9", "space_group": "P4/mmm", "property": "magnetic ordering temperature, exchange couplings and magnons", "method": {"name": "r²SCAN linear response, with a classical Monte Carlo", "program": "The DFT code and UppASD 6.0.2"}, "notes": ["The spins are turned slightly, with all the electrons free to relax, and the energy is mapped on E = −Σ J e·e over pairs of unit vectors, so a positive J favours parallel spins.", "The response leaves out the U with which the crystal was relaxed.", "The Curie–Weiss temperature is much rougher than an ordering temperature, and can have the wrong sign where couplings compete.", "A coupling's neighbours are the number of such pairs that an atom of its first site has, on average.", "An element's sites are numbered as they come in the structure.", "The remaining notes are on the crystal's structure and ground state.", "r²SCAN+U can choose the wrong magnetic order, or give one to a crystal that really has none."], "caution": "Some of these results are doubtful; see the notes after them.", "structure": {"cell": {"a": 3.875, "c": 11.594}, "sites": [["Sr", "1a", 0, 0, 0], ["Sr", "2g", 0, 0, 0.3294], ["Fe", "2h", 0.5, 0.5, 0.1655], ["Ti", "1d", 0.5, 0.5, 0.5], ["O", "1c", 0.5, 0.5, 0], ["O", "2e", 0, 0.5, 0.5], ["O", "2h", 0.5, 0.5, 0.3309], ["O", "4i", 0, 0.5, 0.1652]], "relaxed_in": "r²SCAN+U (U = 2.5 eV on Fe and 1.4 eV on Ti)", "starting_structure": "a calculated one, made by putting other elements into a structure from the Materials Project or the Crystallography Open Database and relaxing it with the learned potential PET-OMat"}, "values": {"curie_temperature_K": null, "mean_field_temperature_K": 762, "curie_weiss_temperature_K": 762, "model_keeps_the_order": true, "magnon_bandwidth_meV": 231, "mean_spins_with_what_they_induce_μB": {"Fe": 3.99}, "chief_couplings": [{"pair": "Fe–Fe", "distance_Å": 3.84, "neighbours": 1, "J_meV": 61.6}, {"pair": "Fe–Fe", "distance_Å": 3.87, "neighbours": 4, "J_meV": 45.4}, {"pair": "Fe–Fe", "distance_Å": 5.45, "neighbours": 4, "J_meV": -3.1}, {"pair": "Fe–Fe", "distance_Å": 5.48, "neighbours": 4, "J_meV": -3.3}, {"pair": "Fe–Fe", "distance_Å": 7.75, "neighbours": 1, "J_meV": 4.6}, {"pair": "Fe–Fe", "distance_Å": 7.75, "neighbours": 4, "J_meV": -1.5}]}, "ground_state": {"method": "r²SCAN+U", "program": "dft", "energy_above_hull_meV_per_atom": 5, "magnetic_order": "ferromagnetic"}, "notes_on_the_results": {"notes": ["An oxide or a halide without a gap is often a false metal, whose couplings can be far from the real crystal's.", "In this calculation it is a metal. The moments on O1 (0.14 μB), O3 (0.12 μB) and O4 (0.16 μB) count as induced, and not as spins. Induced moments are by Hirshfeld's partitioning.", "All of one atom's couplings add up to: Fe +197 meV. The model fades them out between 12 and 24 Å, and each sum is of the faded ones, though the chief couplings are given whole.", "This order isn't quite stable in the model, but cooling it in UppASD finds nothing that is lower by a thousandth of its energy.", "In a classical Monte Carlo (UppASD) it orders at 254 K, against 762 K in mean field. In two directions or three the order has next to no stiffness against a slow twist, since its couplings are weak there, or cancel. The Monte Carlo's figure then rests on what little holds the order together, and on the shape of the sample that was simulated, so it isn't given as a value. Whether and where the real crystal orders would also depend on quantum fluctuations and on the anisotropy, which is left out.", "The magnons are from linear spin-wave theory without anisotropy, and some spins twist almost freely, at least in one direction, so no stiffness is given for the long waves. The higher magnons would be broadened by the electrons' spin flips.", "The response is on a k-mesh of 486 points, with a smearing of 0.1 eV.", "A metal's distant couplings converge slowly. In our test on 142 metals of up to 16 atoms, by the force theorem, a k-mesh 1.5 times as fine, with the couplings faded out by 36 Å, changed the mean-field temperature by a median 1%. It changed those stiffnesses and magnon speeds that we would give as values by a median 3%, and one in ten by over 14%, and it reversed the order's stability against small turns in 9 of the metals.", "The remaining notes are on the crystal's structure and ground state.", "The Fe ions lie on a symmetry axis and, by a rough count from the net moment, may have their d level partly filled, and no run started from a Jahn–Teller distortion that alternates from ion to ion. So r²SCAN+U could have missed a gap that needs such a distortion, or an order of the orbitals or charges.", "The crystal comes out as a metal with its U, which suits insulators: a U favours moments, and an order of charges or orbitals that would open a gap can be missed."]}, "run_times": {"this_property": ["r²SCAN single point (15 atoms, 100 k-points, spin-polarised, light settings): 31 s on 4 vCPUs (Intel Xeon).", "r²SCAN single point with exchange couplings (15 atoms, 486 k-points, spin-polarised): 8.4 min on 4 vCPUs (Intel Xeon).", "UppASD, classical Heisenberg Monte Carlo temperature scan with the model's ground state and spin waves (2 spins and 676 couplings per cell, supercells of some thousands of spins): 8.7 min on 2 vCPUs (Intel Xeon).", "Together these used 53 vCPU-minutes."]}}